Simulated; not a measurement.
{"formula": "C8H8BrClO", "space_group": "P2_1/c", "property": "band gap", "method": {"name": "HSE06, without phonons or spin–orbit coupling, but for the values that name the coupling", "program": "dft", "known_error": "In our tests on crystals of molecules or rare-gas atoms, HSE06's gap was 2 to 4.6 eV narrower than our G₀W₀'s and 3.8 narrower than one measured band gap, though 0.3 above one edge of absorption."}, "values": {"band_gap_eV": 4.4, "gap_type": "direct", "valence_top_at": "Γ", "conduction_bottom_at": "Γ", "least_direct_gap_eV": 4.4, "band_gap_with_spin_orbit_eV": 4.4}, "structure": {"cell": {"a": 8.827, "b": 9.508, "c": 10.072, "beta": 96.23}, "sites": [["C", "4e", 0.0102, 0.1742, 0.4091], ["C", "4e", 0.0257, 0.067, 0.3186], ["C", "4e", 0.1264, 0.2, 0.5108], ["C", "4e", 0.1549, 0.5178, 0.8297], ["C", "4e", 0.2574, 0.117, 0.5214], ["C", "4e", 0.2704, 0.007, 0.4313], ["C", "4e", 0.3721, 0.2426, 0.1984], ["C", "4e", 0.474, 0.719, 0.2272], ["H", "4e", 0.0926, 0.7372, 0.0971], ["H", "4e", 0.1113, 0.2164, 0.0808], ["H", "4e", 0.1649, 0.6022, 0.7591], ["H", "4e", 0.284, 0.2445, 0.766], ["H", "4e", 0.3452, 0.1497, 0.1358], ["H", "4e", 0.3724, 0.5575, 0.9405], ["H", "4e", 0.3836, 0.725, 0.2923], ["H", "4e", 0.4691, 0.6184, 0.1755], ["O", "4e", 0.3779, 0.1362, 0.6158], ["Br", "4e", 0.4262, 0.6372, 0.5885], ["Cl", "4e", 0.1187, 0.5372, 0.3108]], "relaxed_in": "r²SCAN+rVV10", "starting_structure": "a measured one from the Crystallography Open Database"}, "ground_state": {"method": "r²SCAN+rVV10", "program": "dft", "energy_above_hull_meV_per_atom": 199, "band_gap_eV": 3.55, "magnetic_order": "none"}, "notes_on_the_results": {"notes": ["Spin–orbit coupling doesn't change the gap in r²SCAN on this structure, and so is taken not to change HSE06's.", "The remaining notes are on the crystal's structure and ground state.", "Its volume ends 7% smaller than in the measured structure from which it began. The calculation leaves out thermal and zero-point expansion."]}, "run_times": {"this_property": ["HSE06 single point with band energies (76 atoms, 8 k-points, bands at 4 k-points): 42 s on 32 vCPUs (Intel Xeon).", "r²SCAN single point, 2 runs (76 atoms): 9 s (12 k-points) and 32 s (54 k-points) on 16 vCPUs (Intel Xeon).", "r²SCAN single point with band energies, 2 runs (76 atoms, 12 k-points): 12 s (bands at 5 k-points) and 42 s (bands at 49 k-points) on 16 vCPUs (Intel Xeon).", "r²SCAN+SOC single point with band energies (76 atoms, 12 k-points, with a search for the band edges over many further k-points): 72 s on 16 vCPUs (AMD EPYC).", "Together these used 67 vCPU-minutes.", "Of these, the runs added for a study of the band edges with spin–orbit coupling (methods run: r²SCAN, r²SCAN+SOC) used 45 vCPU-minutes.", "A calculation may also rest on runs that weren't added for it."]}}